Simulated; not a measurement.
{"formula": "V2P2O7", "space_group": "C2/m", "property": "magnetic ground state among collinear orders", "method": {"name": "r²SCAN+U (U = 1 eV on V)", "program": "dft", "known_error": "On oxides and halides with a U in our tests, it told rightly whether a magnet has a net moment or is an antiferromagnet in 158 of 184, missed measured ordered moments by 0.3 μB on average, and gave an order to 10 of 11 that really have none. Its competing phases and elements may have used any of our builds. Put on one zero, their energies agreed within 0.13 meV per atom in nine of ten, but about one magnetic run in fifty ended in another state."}, "notes": ["The moments are spins alone, and a site's is that within a sphere whose radius is about 0.4 of its atom's shortest bond.", "In our tests on oxides, the gap in r²SCAN with a U missed measured ones by 0.5 eV on average, and was about as often too wide as too narrow."], "caution": "Some of these results are doubtful; see the notes after them.", "structure": {"cell": {"a": 6.56, "b": 8.458, "c": 4.532, "beta": 100.98}, "sites": [["V", "4g", 0, 0.3149, 0], ["P", "4i", 0.2193, 0, 0.4102], ["O", "2c", 0, 0, 0.5], ["O", "4i", 0.3698, 0, 0.711], ["O", "8j", 0.2316, 0.1503, 0.229]], "relaxed_in": "r²SCAN+U (U = 1 eV on V)", "starting_structure": "a calculated one from the Alexandria database"}, "values": {"magnetic_order": "antiferromagnetic", "kind_of_order_is_decided_in_this_method": true, "net_moment_μB_per_formula_unit": 0.0, "site_moments_μB": {"V": [2.27, -2.27]}, "list_of_orders": [{"order": "the ground state's order (spins opposed in all of the V–V pairs at 3.19 Å, all at 3.46 Å and all at 4.49 Å)", "energy_meV_per_magnetic_atom": -22}, {"order": "spins opposed in all of the V–V pairs at 3.19 Å, all at 3.46 Å and none at 4.49 Å", "energy_meV_per_magnetic_atom": -21}, {"order": "spins opposed in all of the V–V pairs at 3.19 Å, half at 3.46 Å and all at 4.49 Å", "energy_meV_per_magnetic_atom": -19.5}, {"order": "spins opposed in all of the V–V pairs at 3.19 Å, none at 3.46 Å and all at 4.49 Å", "energy_meV_per_magnetic_atom": -18.6}, {"order": "parallel spins", "energy_meV_per_magnetic_atom": 0}]}, "ground_state": {"method": "r²SCAN+U", "program": "dft", "energy_above_hull_meV_per_atom": 23}, "notes_on_the_results": {"notes": ["By their coarse meshes of k-points, the list's energies can be several meV off.", "Another structure of this formula, one from the Materials Project in space group P2_1/c, lies 7 meV per atom below the crystal.", "Spins are opposed in all of the V–V pairs at 3.13 Å and in all at 3.46 Å.", "This is the lowest state found from 13 collinear starts. The list's distances and energies, per V, are from rougher runs with fewer k-points, on the structure relaxed from parallel spins. With the two compared states relaxed and with the full k-points, this state lies 25 meV per V below parallel spins. The list leaves out further states, from −18.2 up."]}}